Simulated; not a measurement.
{"formula": "Fe3Co", "space_group": "Imma", "property": "relaxed structure and formation energy", "method": {"name": "r²SCAN", "program": "dft", "known_error": "On magnetic metals in our tests, it missed measured formation enthalpies by 0.08 eV per atom and volumes by 2% on average. Its competing phases and elements may have used any of our builds. Put on one zero, their energies agreed within 0.13 meV per atom in nine of ten, but about one magnetic run in fifty ended in another state."}, "notes": ["A learned potential took the relaxation's first steps, and DFT finished it. No distortion of lower symmetry was looked for, except any that an order of spins or orbitals brings, so the crystal may be unstable against one.", "The hull is built from a list of measured and predicted phases of these elements, in the same method. Most of those were relaxed by a learned potential and then loosely by DFT, which in a few left the potential's cell as it was.", "In our tests the cohesive energies of 22 transition metals missed by 0.4 eV per atom on average, and a compound carries its elements' errors in proportion.", "The states at the Fermi level are averaged over about 0.1 eV.", "A label such as Fe1 counts that element's sites, in the structure's order.", "The formation energy is relative to ferromagnetic bcc Fe and ferromagnetic fcc Co (lower in r²SCAN than its usual form).", "r²SCAN puts the magnetic metals Cr, Fe and Co too low in energy beside many of their compounds, so one that has been made can seem unstable, most of all where that element is among its competing phases. In our tests, the formation energies of CoSb, Co₂P, Zr₂Co, HfCo₂, FeGe, FeSi and Cr₃Si lay about 0.1 to 0.2 eV per atom above measured ones, but those of Pt's alloys with Cr or Fe (CrPt₃, FePt, FePt₃ and Fe₃Pt) lay about as far below.", "r²SCAN can give a metal moments that are too large, or that the real one lacks, and can choose the wrong order."], "values": {"formation_energy_eV_per_atom": -0.104, "energy_above_hull_meV_per_atom": 27, "cohesive_energy_eV_per_atom": 4.78, "band_gap_eV": 0.0, "states_at_fermi_level_per_eV_per_atom": 0.34, "unenhanced_sommerfeld_coefficient_mJ_per_K2_per_mol_of_atoms": 0.8, "density_g_per_cm3": 8.19, "volume_Å3_per_atom": 11.48, "magnetic_order": "ferromagnetic", "kind_of_order_is_decided_in_this_method": true, "net_moment_μB_per_formula_unit": 9.81, "dimensions_of_bonding": 3, "is_polar": false, "nearest_neighbours_Å": {"Co–Co": 2.43, "Fe–Co": 2.45, "Fe–Fe": 2.46}, "neighbours": {"Fe1": "12 Fe (8 at 2.46 to 2.49 and 4 at 2.83 to 2.84 Å) and 2 Co at 2.86 Å", "Fe2": "6 Co (4 at 2.46 and 2 at 2.84 Å) and 8 Fe (4 at 2.46 to 2.47 and 4 at 2.82 to 2.83 Å)", "Fe3": "2 Co at 2.45 Å and 12 Fe (6 at 2.46 to 2.49 and 6 at 2.82 to 2.90 Å)", "Co": "4 Co (2 at 2.43 and 2 at 2.83 Å) and 10 Fe (6 at 2.45 to 2.46 and 4 at 2.84 to 2.86 Å)"}, "lowest_mixture_of_other_formulas": [{"formula": "Fe5Co2", "space_group": "R-3m", "share_of_atoms": 0.583, "formation_energy_eV_per_atom": -0.146, "structure_is_from": "Alexandria"}, {"formula": "Fe4Co", "space_group": "I4/mmm", "share_of_atoms": 0.417, "formation_energy_eV_per_atom": -0.109, "structure_is_from": "Alexandria"}], "energy_above_that_mixture_meV_per_atom": 27}, "measured": ["Measured on Fe0.75Co0.25 (alloy, Im-3m): saturation moment per atom 2.45 μB (magnetization).", "Measured on Fe3Co (phase not stated): saturation moment per atom 2.5 μB (approximate peak value of Fe-Co alloys near this composition)."], "structure": {"cell": {"a": 2.831, "b": 4.024, "c": 16.12}, "sites": [["Fe", "4e", 0, 0.25, 0.0622], ["Fe", "4e", 0, 0.25, 0.3128], ["Fe", "4e", 0, 0.25, 0.5647], ["Co", "4e", 0, 0.25, 0.8114]], "relaxed_in": "r²SCAN", "before_relaxation": {"source": "a calculated one from the Alexandria database", "space_group": "Imma", "cell": {"a": 2.847, "b": 4.019, "c": 16.128}, "sites": [["Fe", "4e", 0, 0.25, 0.0626], ["Fe", "4e", 0, 0.25, 0.3125], ["Fe", "4e", 0, 0.25, 0.5632], ["Co", "4e", 0, 0.25, 0.8123]]}}, "notes_on_the_results": {"notes": ["Another structure of this formula, one from the Materials Project in space group P4/mmm, lies 22 meV per atom below the crystal. That structure has a formation energy of −0.125 eV per atom and 11.5 Å³ per atom, and is listed with 4 atoms in its primitive cell. On its own mesh of k-points, that structure's gap is zero in r²SCAN."]}, "run_times": {"relaxation_and_ground_state": ["The learned potential PET-OMat, first guess at the structure, which DFT may not use (8 atoms): 8 s on 4 vCPUs (AMD EPYC).", "r²SCAN single point, 18 runs (8 atoms): from 9 s (96 k-points, spin-polarised) to 58 s (512 k-points, spin-polarised, light settings) on 4 vCPUs (AMD EPYC), summing to 8.2 min.", "r²SCAN single point, 28 runs (spin-polarised): from 7 s (16 atoms, 256 k-points, light settings) to 26 s (16 atoms, 468 k-points) on 16 vCPUs (AMD EPYC), summing to 7.5 min.", "r²SCAN relaxation, 6 runs (spin-polarised): from 14 s (8 atoms, 480 k-points, 6 steps) to 68 s (16 atoms, 240 k-points, 11 steps) on 16 vCPUs (AMD EPYC), summing to 3.6 min.", "r²SCAN single point with band energies (8 atoms, 960 k-points, bands at 370 k-points, spin-polarised): 21 s on 16 vCPUs (AMD EPYC).", "Together these used 3.6 vCPU-hours."]}}